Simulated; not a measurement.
{"material": "Ni₂Ge on ZnSe(110)", "family": "semiconductors under one contact", "design": {"semiconductor": "ZnSe", "face": "(110)", "contact": "Ni2Ge"}, "name": "Ni₂Ge on ZnSe(110)", "semiconductor": "ZnSe", "semiconductor_face": "(110)", "contact": "Ni2Ge", "contact_structure": "Co₂Si type", "contact_space_group": "Pnma", "spin": "none, so any magnetic order is left out", "terminating_element": null, "segregated_element": null, "method": "Periodic cells of alternating semiconductor and contact, each with two interfaces and its own orientation of the contact, which takes the strain. The learned potential PET-MAD chose each cell's endings and arrangement. Our DFT code then relaxed all but the semiconductor's middle in r²SCAN (PAW, 480 eV). A barrier joins r²SCAN's Fermi level to the bulk's HSE06 band edges through the electrostatic potential in that middle, with spin–orbit coupling in the valence edge. It and the interface energy are means of the cell's two interfaces. The interface energy is against the bulk semiconductor and the strained contact, whose strain energy is the learned potential's, at the chemical potentials given, which are in the middle of any range that is left free, and against the pure element for any added atoms. That with no reservoir has each cell at the potentials that favour it least, of those that the two crystals allow. A relaxation has settled once its forces are under 0.12 eV/Å and the next step promises under 0.03 eV, or once they are under 0.35 eV/Å and two steps have gained under 0.03 eV.", "check_against_measurements": {"summary": "The calculated electron barriers were compared with 84 published values, for cleanly laid metals and a few silicides on 16 semiconductors, and their difference between two semiconductors under one contact was 0.42 eV off (root mean square), or 0.38 eV without two partly finished cases. Diamond, SiC, GaN and ZnO were then set aside, as their barriers had been 0.6 to 1.2 eV off in separate checks of changing the contact, and on the other eleven it was 0.30 eV off, against 0.58 eV for predicting none, with barriers that were 0.16 eV too low on average, and nearly 0.4 eV on ZnS, ZnTe and CdTe. The difference between two contacts on one III–V crystal was worse than predicting none, and so was that between two nitrides or other such compounds on Si or Ge. On Ge, counting a later comparison, six of the seven contacts that were calculated under 0.35 eV measure 0.49 to 0.60. The ordered alloys, InAs, GaSb, AlSb, AlP, BP, BAs, BeTe, CdSe, the polar faces of CdS, compound contacts on any of these but Si and Ge, hole barriers, interface energies and the effect of changing the face are unchecked.", "properties": {"electron barrier": {"bar": "missed, with an error in a change of 0.42 eV, against a bar of 0.40 and 1.50 for predicting no change, once two partly finished cases are counted", "least_change_taken_as_resolved": "0.45 eV"}}, "failed": {"a barrier's change between two contacts on one III–V crystal": "an error in a change of 0.22 eV, against a bar of 0.40 and 0.17 for predicting no change", "a barrier's change between two nitrides or other such compounds on Si or Ge": "an error in a change of 0.36 eV, against a bar of 0.40 and 0.26 for predicting no change"}}, "notes": ["with one cell, the barrier is that of the arrangement found, and another search could give a different one", "every interface is clean and at 0 K; the search lets the outer 3 to 4 Å of each crystal mix, which for a reactive metal can take up most or all of the contact, as that may be only 11 Å thick", "the search is short and can miss the lowest arrangement, and the barriers have no image lowering or band bending", "the k-mesh is shifted to leave out the zone's centre, so states at a band's very edge aren't sampled; a negative barrier means that the Fermi level lies in the band, and its size is rough", "VASP supplied the band edges' small steps from the k-mesh to the true extrema, and the spin–orbit shift"], "electron_barrier_eV": 0.69, "hole_barrier_eV": 1.6, "hse06_band_gap_eV": 2.29, "interface_energy_J_per_m2": 1.23, "interface_energy_with_no_reservoir_J_per_m2": 1.23, "values_are": "means over the cells", "cells_without_a_result": 0, "barrier_standard_error_eV": 0.14, "barrier_standard_error_is": "from the 0.14 eV by which such a contact's cells usually scatter", "chemical_potentials_against_the_elements_eV": {"Zn": -0.85, "Se": -0.85, "Ni": -0.19, "Ge": -0.39}, "cells": [{"contact_face": "(010)", "contact_strains_percent": [-3.4, -3.7], "area_angstrom2": 68.1, "formula": "Ge28Ni56Se39Zn39", "electron_barrier_eV": 0.69, "hole_barrier_eV": 1.6, "interface_energy_J_per_m2": 1.23, "k_mesh": [4, 4, 1], "largest_force_eV_per_angstrom": 0.053, "relaxation_settled": true, "thickest_mixed_layer_angstrom": 0.0, "contact_atoms": 84, "contact_atoms_over_3.6_angstrom_from_the_semiconductors": 60, "structure_from_the_learned_potential": {"lattice_angstrom": [[4.007, 5.667, 0.0], [-8.015, 5.667, 0.0], [4.021, 0.001, 40.462]], "species": ["Ni", "Ni", "Ni", "Ni", "Ni", "Ni", "Ge", "Ge", "Ni", "Ge", "Ge", "Ni", "Ni", "Ge", "Ni", "Ge", "Ni", "Ni", "Ge", "Ge", "Ni", "Ni", "Ni", "Ni", "Zn", "Se", "Zn", "Zn", "Se", "Se", "Se", "Se", "Se", "Zn", "Zn", "Zn", "Zn", "Zn", "Zn", "Se", "Se", "Se", "Se", "Se", "Se", "Zn", "Zn", "Zn", "Se", "Se", "Se", "Zn", "Zn", "Zn", "Se", "Se", "Se", "Zn", "Zn", "Zn", "Se", "Se", "Se", "Zn", "Zn", "Zn", "Se", "Se", "Se", "Zn", "Zn", "Zn", "Se", "Se", "Se", "Zn", "Zn", "Zn", "Se", "Se", "Se", "Zn", "Zn", "Zn", "Se", "Se", "Se", "Zn", "Zn", "Zn", "Zn", "Zn", "Zn", "Se", "Se", "Se", "Se", "Se", "Zn", "Zn", "Se", "Zn", "Ni", "Ni", "Ni", "Ni", "Ge", "Ge", "Ni", "Ni", "Ge", "Ni", "Ge", "Ni", "Ni", "Ge", "Ge", "Ni", "Ge", "Ge", "Ni", "Ni", "Ni", "Ni", "Ni", "Ni", "Ni", "Ni", "Ni", "Ni", "Ge", "Ge", "Ni", "Ni", "Ni", "Ni", "Ge", "Ge", "Ge", "Ge", "Ni", "Ni", "Ni", "Ni", "Ni", "Ni", "Ni", "Ni", "Ge", "Ge", "Ni", "Ni", "Ni", "Ni", "Ge", "Ge", "Ni", "Ni", "Ni", "Ni", "Ge", "Ge"], "cartesian_positions_angstrom": [[1.452, 2.85, -16.564], [-5.714, 5.482, -16.519], [-1.807, 2.455, -16.435], [-2.514, 5.809, -16.411], [-4.047, 9.674, -16.226], [-1.932, 8.428, -16.184], [-0.396, 4.388, -16.16], [-3.795, 3.83, -16.126], [1.984, 5.505, -16.12], [0.151, 0.91, -16.044], [-4.306, 7.303, -15.993], [-0.089, 6.835, -16.021], [-2.1, 4.112, -14.488], [2.125, 3.691, -14.515], [-6.088, 7.002, -14.422], [-2.293, 10.272, -14.456], [-0.144, 2.643, -14.407], [-4.071, 5.553, -14.26], [1.713, 7.209, -14.264], [-1.875, 6.594, -14.217], [-3.606, 8.39, -13.969], [0.256, 5.353, -14.012], [-0.62, 8.554, -13.988], [3.538, 5.458, -13.961], [-6.056, 8.157, -12.182], [-3.934, 4.32, -12.132], [-1.856, 2.924, -12.073], [-2.069, 8.513, -11.966], [0.133, 4.293, -11.937], [-4.152, 9.922, -11.875], [2.014, 7.142, -10.084], [-2.01, 7.077, -10.025], [-6.018, 7.03, -10.024], [-4.014, 5.666, -9.983], [0.028, 5.726, -9.971], [-4.034, 11.368, -9.908], [-6.018, 8.488, -8.012], [-1.986, 2.826, -8.018], [-2.008, 8.493, -8.0], [-4.003, 4.228, -8.028], [0.01, 4.257, -8.019], [-4.018, 9.894, -7.989], [-2.004, 7.084, -6.011], [-6.011, 7.084, -6.011], [-2.004, 1.417, -6.011], [-4.007, 5.667, -6.011], [-8.014, 5.667, -6.011], [0.0, 5.667, -6.011], [-4.007, 4.25, -4.007], [-4.007, 9.918, -4.007], [0.0, 4.25, -4.007], [-2.004, 8.501, -4.007], [-6.011, 8.501, -4.007], [-2.004, 2.834, -4.007], [-2.004, 7.084, -2.004], [-6.011, 7.084, -2.004], [-2.004, 1.417, -2.004], [-4.007, 5.667, -2.004], [-8.014, 5.667, -2.004], [0.0, 5.667, -2.004], [-4.007, 4.25, 0.0], [-4.007, 9.918, 0.0], [0.0, 4.25, 0.0], [-2.004, 8.501, 0.0], [-6.011, 8.501, 0.0], [-2.004, 2.834, 0.0], [-2.004, 7.084, 2.004], [-6.011, 7.084, 2.004], [-2.004, 1.417, 2.004], [-4.007, 5.667, 2.004], [-8.014, 5.667, 2.004], [0.0, 5.667, 2.004], [-4.007, 4.25, 4.007], [-4.007, 9.918, 4.007], [0.0, 4.25, 4.007], [-2.004, 8.501, 4.007], [-6.011, 8.501, 4.007], [-2.004, 2.834, 4.007], [-2.004, 7.084, 6.011], [-6.011, 7.084, 6.011], [-2.004, 1.417, 6.011], [-4.007, 5.667, 6.011], [-8.014, 5.667, 6.011], [0.0, 5.667, 6.011], [-4.017, 4.227, 7.99], [-3.995, 9.924, 8.02], [0.005, 4.228, 8.028], [-2.007, 2.825, 8.001], [-5.992, 8.493, 8.019], [-2.01, 8.489, 8.013], [-4.03, 5.7, 9.909], [-3.975, 11.39, 9.973], [-0.004, 5.667, 9.982], [-2.008, 7.03, 10.025], [2.002, 7.074, 10.023], [-5.996, 7.14, 10.084], [-4.142, 4.246, 11.874], [-3.865, 9.957, 11.938], [-2.055, 2.839, 11.966], [-5.854, 8.588, 12.073], [0.081, 4.317, 12.129], [-2.042, 8.145, 12.188], [-4.47, 5.461, 13.953], [-3.745, 11.024, 14.01], [-0.607, 2.89, 13.986], [0.403, 8.399, 13.96], [2.137, 6.6, 14.215], [-6.294, 7.214, 14.266], [-0.056, 5.553, 14.258], [-4.144, 8.314, 14.397], [-2.286, 4.608, 14.453], [-2.072, 7.008, 14.422], [-1.877, 9.367, 14.513], [1.918, 4.117, 14.49], [-0.084, 1.177, 16.016], [-0.287, 7.306, 15.986], [-3.851, 6.579, 16.038], [-6.027, 5.511, 16.118], [0.218, 3.832, 16.126], [-4.393, 10.061, 16.159], [-1.93, 2.768, 16.172], [-4.044, 4.012, 16.22], [1.503, 5.812, 16.41], [-5.803, 8.127, 16.436], [-1.7, 5.489, 16.518], [-2.548, 8.519, 16.561], [2.185, 4.172, 18.264], [-1.82, 7.027, 18.437], [-3.353, 10.438, 18.239], [0.613, 7.682, 18.135], [-6.141, 6.747, 18.257], [-2.111, 3.967, 18.258], [0.142, 2.702, 18.181], [-3.848, 5.587, 18.188], [-4.113, 8.067, 18.377], [-0.027, 5.264, 18.345], [2.725, 6.544, 18.235], [-1.245, 9.39, 18.286], [-4.423, 9.802, 20.231], [-0.272, 7.002, 20.229], [0.16, 0.81, 20.23], [-3.815, 3.68, 20.229], [-1.608, 2.568, 20.229], [-5.572, 5.445, 20.231], [1.731, 5.79, 20.232], [-2.353, 8.737, 20.231], [-5.871, 7.988, 20.233], [-1.754, 5.152, 20.23], [0.415, 3.858, 20.231], [-3.533, 6.7, 20.231], [2.187, 4.171, 22.2], [-1.816, 7.026, 22.025], [-3.352, 10.438, 22.223], [0.616, 7.68, 22.321], [-6.14, 6.745, 22.205], [-2.109, 3.966, 22.2], [0.145, 2.701, 22.28], [-3.844, 5.584, 22.27], [-4.11, 8.066, 22.087], [-0.025, 5.264, 22.115], [2.727, 6.543, 22.226], [-1.243, 9.391, 22.175]]}, "structure_relaxed_in_r2scan": {"lattice_angstrom": [[4.007, 5.667, 0.0], [-8.015, 5.667, 0.0], [4.028, -0.015, 40.471]], "species": ["Ni", "Ni", "Ni", "Ni", "Ni", "Ni", "Ge", "Ge", "Ni", "Ge", "Ge", "Ni", "Ni", "Ge", "Ni", "Ge", "Ni", "Ni", "Ge", "Ge", "Ni", "Ni", "Ni", "Ni", "Zn", "Se", "Zn", "Zn", "Se", "Se", "Se", "Se", "Se", "Zn", "Zn", "Zn", "Zn", "Zn", "Zn", "Se", "Se", "Se", "Se", "Se", "Se", "Zn", "Zn", "Zn", "Se", "Se", "Se", "Zn", "Zn", "Zn", "Se", "Se", "Se", "Zn", "Zn", "Zn", "Se", "Se", "Se", "Zn", "Zn", "Zn", "Se", "Se", "Se", "Zn", "Zn", "Zn", "Se", "Se", "Se", "Zn", "Zn", "Zn", "Se", "Se", "Se", "Zn", "Zn", "Zn", "Se", "Se", "Se", "Zn", "Zn", "Zn", "Zn", "Zn", "Zn", "Se", "Se", "Se", "Se", "Se", "Zn", "Zn", "Se", "Zn", "Ni", "Ni", "Ni", "Ni", "Ge", "Ge", "Ni", "Ni", "Ge", "Ni", "Ge", "Ni", "Ni", "Ge", "Ge", "Ni", "Ge", "Ge", "Ni", "Ni", "Ni", "Ni", "Ni", "Ni", "Ni", "Ni", "Ni", "Ni", "Ge", "Ge", "Ni", "Ni", "Ni", "Ni", "Ge", "Ge", "Ge", "Ge", "Ni", "Ni", "Ni", "Ni", "Ni", "Ni", "Ni", "Ni", "Ge", "Ge", "Ni", "Ni", "Ni", "Ni", "Ge", "Ge", "Ni", "Ni", "Ni", "Ni", "Ge", "Ge"], "cartesian_positions_angstrom": [[1.432, 2.838, -16.6], [-5.725, 5.522, -16.544], [-1.777, 2.462, -16.466], [-2.516, 5.827, -16.416], [-4.035, 9.684, -16.209], [-1.916, 8.453, -16.188], [-0.389, 4.405, -16.172], [-3.788, 3.845, -16.15], [1.984, 5.509, -16.138], [0.139, 0.91, -16.011], [-4.302, 7.315, -15.976], [-0.084, 6.846, -16.003], [-2.099, 4.126, -14.525], [2.123, 3.716, -14.551], [-6.079, 7.024, -14.427], [-2.315, 10.291, -14.474], [-0.143, 2.654, -14.405], [-4.063, 5.56, -14.223], [1.693, 7.227, -14.295], [-1.865, 6.611, -14.231], [-3.606, 8.377, -13.95], [0.247, 5.357, -13.99], [-0.636, 8.599, -13.977], [3.507, 5.469, -13.92], [-6.022, 8.062, -12.217], [-3.924, 4.304, -12.12], [-1.856, 2.893, -12.118], [-2.077, 8.512, -11.968], [0.142, 4.241, -11.938], [-4.171, 9.891, -11.857], [2.015, 7.146, -10.068], [-2.01, 7.07, -10.015], [-6.021, 7.023, -9.994], [-4.022, 5.664, -9.989], [0.034, 5.716, -10.003], [-4.039, 11.36, -9.919], [-6.021, 8.494, -8.027], [-1.986, 2.832, -8.031], [-2.008, 8.494, -8.016], [-4.003, 4.23, -8.013], [0.009, 4.263, -8.014], [-4.018, 9.895, -7.974], [-2.004, 7.084, -6.011], [-6.011, 7.084, -6.011], [-2.004, 1.417, -6.011], [-4.007, 5.667, -6.011], [-8.014, 5.667, -6.011], [0.0, 5.667, -6.011], [-4.007, 4.25, -4.007], [-4.007, 9.918, -4.007], [0.0, 4.25, -4.007], [-2.004, 8.501, -4.007], [-6.011, 8.501, -4.007], [-2.004, 2.834, -4.007], [-2.004, 7.084, -2.004], [-6.011, 7.084, -2.004], [-2.004, 1.417, -2.004], [-4.007, 5.667, -2.004], [-8.014, 5.667, -2.004], [0.0, 5.667, -2.004], [-4.007, 4.25, 0.0], [-4.007, 9.918, 0.0], [0.0, 4.25, 0.0], [-2.004, 8.501, 0.0], [-6.011, 8.501, 0.0], [-2.004, 2.834, 0.0], [-2.004, 7.084, 2.004], [-6.011, 7.084, 2.004], [-2.004, 1.417, 2.004], [-4.007, 5.667, 2.004], [-8.014, 5.667, 2.004], [0.0, 5.667, 2.004], [-4.007, 4.25, 4.007], [-4.007, 9.918, 4.007], [0.0, 4.25, 4.007], [-2.004, 8.501, 4.007], [-6.011, 8.501, 4.007], [-2.004, 2.834, 4.007], [-2.004, 7.084, 6.011], [-6.011, 7.084, 6.011], [-2.004, 1.417, 6.011], [-4.007, 5.667, 6.011], [-8.014, 5.667, 6.011], [0.0, 5.667, 6.011], [-4.015, 4.227, 7.973], [-3.996, 9.929, 8.013], [0.007, 4.229, 8.011], [-2.006, 2.827, 8.015], [-5.991, 8.498, 8.03], [-2.012, 8.495, 8.025], [-4.035, 5.692, 9.916], [-3.969, 11.382, 10.001], [-0.011, 5.664, 9.985], [-2.01, 7.022, 9.991], [2.002, 7.068, 10.01], [-5.995, 7.144, 10.065], [-4.164, 4.22, 11.852], [-3.858, 9.905, 11.934], [-2.067, 2.842, 11.963], [-5.856, 8.558, 12.114], [0.092, 4.302, 12.112], [-2.009, 8.057, 12.214], [-4.498, 5.468, 13.914], [-3.752, 11.023, 13.984], [-0.624, 2.93, 13.968], [0.407, 8.38, 13.939], [2.15, 6.611, 14.224], [-6.311, 7.226, 14.29], [-0.045, 5.557, 14.215], [-4.139, 8.319, 14.398], [-2.305, 4.622, 14.466], [-2.062, 7.022, 14.421], [-1.876, 9.382, 14.545], [1.921, 4.124, 14.521], [-0.074, 1.179, 15.994], [-0.283, 7.312, 15.965], [-3.857, 6.574, 16.005], [-6.022, 5.508, 16.13], [0.231, 3.841, 16.143], [-4.383, 10.07, 16.167], [-1.907, 2.785, 16.175], [-4.026, 4.014, 16.199], [1.504, 5.824, 16.41], [-5.771, 8.125, 16.462], [-1.704, 5.516, 16.537], [-2.562, 8.5, 16.594], [2.182, 4.21, 18.273], [-1.833, 7.042, 18.465], [-3.337, 10.425, 18.256], [0.601, 7.682, 18.127], [-6.147, 6.738, 18.256], [-2.119, 3.968, 18.258], [0.158, 2.697, 18.193], [-3.852, 5.597, 18.176], [-4.146, 8.072, 18.421], [-0.038, 5.264, 18.351], [2.727, 6.564, 18.222], [-1.23, 9.396, 18.279], [-4.433, 9.805, 20.233], [-0.26, 7.018, 20.23], [0.152, 0.784, 20.232], [-3.817, 3.683, 20.232], [-1.6, 2.585, 20.229], [-5.554, 5.461, 20.231], [1.717, 5.816, 20.234], [-2.368, 8.748, 20.233], [-5.917, 8.016, 20.234], [-1.748, 5.168, 20.232], [0.398, 3.875, 20.231], [-3.53, 6.685, 20.232], [2.185, 4.204, 22.193], [-1.829, 7.038, 21.998], [-3.335, 10.422, 22.209], [0.606, 7.676, 22.332], [-6.143, 6.734, 22.209], [-2.115, 3.963, 22.204], [0.162, 2.693, 22.268], [-3.847, 5.593, 22.286], [-4.142, 8.069, 22.045], [-0.034, 5.26, 22.114], [2.732, 6.56, 22.244], [-1.227, 9.392, 22.186]]}}], "notes_on_the_results": {"notes": ["the calculated gap is 0.2 to 0.4 eV narrower than the measured one"]}, "run_times": ["structure search with the learned potential PET-MAD (162 atoms): 885 s on 16 vCPUs (AMD EPYC).", "r²SCAN relaxation in our DFT code (162 atoms): 469 s on 16 vCPUs (Intel Xeon).", "r²SCAN single point in our DFT code (162 atoms): 1,087 s on 60 vCPUs (Intel Xeon)."]}